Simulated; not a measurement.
{"material": "amorphous SiO₂/largely crystalline HfO₂ with an oxide layer of La, at 3.6×10¹⁴ cations/cm²", "family": "thinner and thicker dipole layers between amorphous silica and largely crystalline hafnia", "design": {"dopant": "La", "codopant": null, "share": 50, "cations": 4}, "added_cations_1e14_per_cm2": {"La": 3.63}, "method": "Learned potentials made this structure. NEP89 quenched the two films, and PET-MAD relaxed them, and then, with every mass set to 25 u, melted the middle of the stack at 5000 K, held it at 3200 K for 4.5 ps, cooled it to 1400 K in 9 ps and then to 100 K, and relaxed it. r²SCAN at 500 eV (PAW, Γ point, dipole correction) then relaxed it for up to 12 steps, towards 0.12 eV/Å. Atoms tagged 0 stayed where the potentials put them, and those tagged 2 moved as one body. The undoped stacks' and crystalline oxides' values were calculated beforehand in the DFT code, with the same PAW files. A threshold shift is the vacuum step of a blank, which is the same stack with a layer of HfO₂, less this stack's. The blank's layer has as many cations as this one. What HSE06 adds to the blank is taken from a blank with eight. No cell was tested for whether bonds still join the silica to the hafnia.", "check_against_measurements": "At this dose the method failed its check. With La, Al and Y, mean shifts from the blank were 0.165 V off, where predicting no shift gives 0.166, though the three came out in the measured order. From the stack with no layer, which wasn't the check's zero, they were 0.05 V off. The measured values were interpolated or scaled from other doses, and the other elements and quantities are unchecked at this one. Measured with La alone, in other stacks: −55 mV for each 10¹⁴/cm² (Suarez-Segovia et al., IEEE Electron Device Letters), and −0.35 V from a cap of unknown dose (Sato et al., VLSI Symposium 2008).", "limits": "There is no silicon channel, gate metal or fixed charge, and the layer was put at the interface by hand. The potentials have no explicit long-range electrostatics. PET-MAD's energies favour large dipoles more than r²SCAN's do, so it probably exaggerates differences between layers. The slab's free faces can set its gap. The melt's height is fixed by an assumed volume for each oxide, which the added thickness mostly repeats.", "note": "This is one small glass. Its step scatters from glass to glass by 0.6 to 1.2 V, depending on the layer, so only the mean of many is a prediction. A state's shares are as the DFT code divides it among the atoms, and another division would give other shares.", "zero_of_the_shifts": "The blank only adds HfO₂ to HfO₂, which should shift nothing, yet its vacuum step lies 0.21 ± 0.05 V from that of the stack with no layer, for an unknown cause. So the zero of these shifts is unsure by about that much, and those from the blank were mostly more negative than the measured ones.", "threshold_shift_of_all_cells_V": {"mean": -0.358, "standard_error": 0.069, "cells": 128, "mean_from_the_stack_with_no_layer": -0.145}, "r2SCAN": {"vacuum_step_hafnia_less_silica_eV": -0.784, "slab_gap_eV": 4.15, "highest_filled_state_shares": {"Si": 0.0, "O": 0.95, "Hf": 0.05, "La": 0.0}, "lowest_empty_state_shares": {"Si": 0.0, "O": 0.45, "Hf": 0.5, "La": 0.05}, "threshold_shift_V": -0.909, "largest_force_left_eV_per_angstrom": 0.088, "dopants": {"La": {"effective_coordination_number": 4.95, "oxygen_bond_angstrom": 2.423, "share_of_its_oxygens_on_Si": 0.75, "share_of_its_oxygens_on_Hf": 0.65}}, "Si_O_Si_bridges": 40, "oxygens_on_one_Si": 16, "O_O_bonds": 0}, "structure_from_the_learned_potentials": {"cell_angstrom": [10.5, 10.5, 28.0], "elements": "Si Si O O O Si O Si Si O O Si O O Si O O O O O O Si O O Si Si Si Si O O O Si O O O O Si O Si O O O O O Si O O O Si O O Si O Si O O Si O O O Si O Si O O O O O Si O Si O Hf O Hf O O O O O O O O O Hf Hf Hf Hf O O O O O O O Hf Hf Hf O O O O O Hf Hf O O O O Hf O Hf O O O Hf O Hf Hf O Hf O O Hf O O O O Hf Hf Hf O Hf O O O O O Hf O Hf O O O O La La La O O O La O O", "tags": "1101001110111000010010110100001001100010000000110111110001011111001110111111111111212121212221121122212222212222121221221212122121211121211112221111111111", "positions_angstrom": [[9.586, 2.104, 12.285], [5.653, 7.468, 9.496], [6.332, 1.3, 5.231], [5.869, 5.698, 14.304], [5.314, 8.679, 8.438], [4.929, 1.329, 6.084], [6.136, 2.25, 10.013], [7.363, 3.272, 10.393], [1.026, 10.368, 11.482], [9.841, 3.925, 6.958], [7.109, 4.633, 11.168], [7.128, 8.967, 11.788], [2.42, 3.584, 11.147], [1.359, 10.039, 5.477], [8.41, 9.022, 7.425], [3.289, 8.158, 5.658], [5.456, 6.79, 6.454], [8.224, 2.241, 11.388], [3.045, 9.826, 7.67], [9.927, 9.384, 6.996], [4.428, 6.547, 10.008], [8.284, 3.799, 7.419], [1.68, 1.125, 10.644], [3.913, 6.775, 16.836], [10.483, 0.13, 6.122], [2.083, 5.143, 11.657], [7.74, 1.018, 6.005], [6.879, 6.454, 7.148], [4.402, 2.863, 6.164], [0.426, 1.409, 6.993], [10.484, 3.07, 11.366], [3.821, 6.833, 6.437], [3.861, 0.31, 5.394], [6.695, 7.677, 16.589], [0.712, 9.544, 15.181], [8.003, 7.577, 6.82], [0.567, 2.962, 7.384], [3.082, 6.84, 7.915], [1.252, 2.668, 10.458], [7.867, 2.301, 6.992], [8.279, 9.181, 9.017], [9.19, 0.723, 5.251], [6.716, 6.516, 8.768], [3.444, 5.372, 5.81], [4.472, 10.071, 8.444], [1.948, 3.514, 6.81], [8.731, 9.049, 15.281], [4.5, 0.092, 9.983], [2.856, 9.693, 6.04], [9.644, 2.665, 13.799], [7.154, 0.675, 14.092], [3.314, 5.787, 9.098], [6.073, 8.002, 10.961], [10.2, 8.247, 15.445], [8.104, 3.951, 9.011], [0.556, 2.949, 9.002], [3.469, 4.04, 6.76], [3.17, 5.97, 12.495], [7.447, 10.14, 6.787], [6.622, 8.671, 13.266], [6.944, 4.47, 14.134], [0.199, 9.526, 10.344], [5.944, 1.628, 13.586], [10.499, 7.744, 16.944], [3.98, 4.497, 8.265], [5.157, 0.792, 7.618], [2.032, 5.719, 10.073], [8.621, 8.401, 11.504], [5.676, 0.899, 10.788], [7.414, 4.981, 6.724], [9.44, 8.572, 10.042], [9.798, 7.08, 9.665], [2.217, 3.683, 17.028], [6.4, 3.164, 13.341], [3.848, 7.871, 18.405], [10.294, 0.606, 12.384], [1.411, 5.2, 17.983], [6.629, 0.43, 16.664], [6.631, 5.408, 17.937], [9.476, 4.206, 16.21], [6.721, 2.678, 18.12], [9.072, 8.222, 19.158], [2.127, 9.726, 22.761], [9.034, 5.736, 18.631], [2.125, 3.042, 21.235], [5.462, 2.427, 16.49], [5.624, 8.291, 21.241], [7.483, 7.204, 18.552], [3.875, 6.887, 20.755], [4.603, 9.086, 14.778], [9.126, 9.722, 22.766], [7.374, 9.409, 20.948], [2.124, 1.666, 22.708], [9.236, 2.882, 19.077], [4.303, 4.114, 16.652], [3.877, 0.376, 22.332], [10.371, 4.85, 14.52], [7.293, 0.856, 18.65], [2.125, 6.916, 22.71], [0.375, 9.409, 20.945], [0.378, 6.888, 20.754], [5.722, 8.047, 19.153], [0.375, 4.159, 20.942], [5.625, 3.042, 21.235], [7.376, 0.375, 22.334], [2.123, 4.474, 22.762], [7.373, 6.889, 20.754], [9.191, 0.522, 17.829], [3.874, 1.638, 20.751], [7.376, 5.626, 22.334], [0.378, 1.637, 20.75], [9.125, 3.042, 21.235], [2.025, 7.869, 19.147], [5.626, 4.47, 22.764], [1.689, 0.044, 18.913], [3.875, 5.626, 22.336], [7.376, 1.638, 20.751], [5.513, 5.801, 16.287], [0.376, 5.625, 22.333], [9.126, 6.912, 22.708], [0.352, 6.77, 18.584], [3.876, 4.16, 20.947], [0.922, 1.957, 16.745], [9.125, 8.292, 21.239], [2.16, 2.664, 19.048], [3.878, 9.412, 20.944], [9.125, 1.662, 22.704], [1.597, 4.209, 15.232], [2.126, 8.292, 21.238], [3.504, 0.784, 18.865], [0.376, 0.376, 22.331], [6.852, 3.894, 15.742], [8.306, 4.12, 17.746], [4.804, 1.625, 14.758], [5.625, 9.72, 22.769], [5.102, 1.156, 12.274], [9.126, 4.472, 22.762], [3.707, 9.608, 17.546], [6.629, 9.316, 15.266], [5.491, 0.389, 19.158], [0.359, 1.442, 18.624], [5.626, 1.66, 22.702], [7.376, 4.16, 20.945], [5.622, 6.911, 22.71], [10.318, 6.886, 14.562], [9.525, 0.872, 15.415], [2.916, 10.425, 15.531], [9.062, 5.75, 11.342], [3.665, 1.724, 17.105], [6.931, 10.396, 11.078], [0.654, 5.255, 12.446], [4.028, 7.99, 12.702], [8.377, 5.033, 13.666], [2.134, 9.526, 12.29]]}, "structure_after_r2SCAN": {"cell_angstrom": [10.5, 10.5, 28.0], "elements": "Si Si O O O Si O Si Si O O Si O O Si O O O O O O Si O O Si Si Si Si O O O Si O O O O Si O Si O O O O O Si O O O Si O O Si O Si O O Si O O O Si O Si O O O O O Si O Si O Hf O Hf O O O O O O O O O Hf Hf Hf Hf O O O O O O O Hf Hf Hf O O O O O Hf Hf O O O O Hf O Hf O O O Hf O Hf Hf O Hf O O Hf O O O O Hf Hf Hf O Hf O O O O O Hf O Hf O O O O La La La O O O La O O", "tags": "1101001110111000010010110100001001100010000000110111110001011111001110111111111111212121212221121122212222212222121221221212122121211121211112221111111111", "positions_angstrom": [[9.243, 2.377, 12.252], [5.613, 7.449, 9.492], [6.332, 1.3, 5.231], [5.21, 6.147, 14.114], [5.314, 8.679, 8.438], [4.929, 1.329, 6.084], [5.955, 2.282, 9.798], [7.091, 3.36, 10.264], [0.744, 10.603, 11.723], [9.841, 3.925, 6.958], [6.662, 4.738, 10.893], [6.94, 9.115, 11.767], [2.087, 3.744, 11.34], [1.359, 10.039, 5.477], [8.41, 9.022, 7.425], [3.289, 8.158, 5.658], [5.456, 6.79, 6.454], [7.853, 2.435, 11.412], [3.045, 9.826, 7.67], [9.927, 9.384, 6.996], [4.38, 6.544, 10.013], [8.284, 3.799, 7.419], [1.469, 1.29, 10.869], [3.176, 7.188, 16.676], [10.483, 0.13, 6.122], [1.712, 5.34, 11.621], [7.74, 1.018, 6.005], [6.879, 6.454, 7.148], [4.402, 2.863, 6.164], [0.426, 1.409, 6.993], [10.13, 3.22, 11.219], [3.821, 6.833, 6.437], [3.861, 0.31, 5.394], [6.013, 8.018, 16.451], [0.087, 9.917, 15.112], [8.003, 7.577, 6.82], [0.567, 2.962, 7.384], [3.082, 6.84, 7.915], [1.035, 2.798, 10.542], [7.867, 2.301, 6.992], [8.279, 9.181, 9.017], [9.19, 0.723, 5.251], [6.716, 6.516, 8.768], [3.444, 5.372, 5.81], [4.472, 10.071, 8.444], [1.948, 3.514, 6.81], [8.129, 9.416, 15.201], [4.357, 0.096, 9.965], [2.856, 9.693, 6.04], [9.226, 3.085, 13.695], [6.679, 1.124, 14.09], [3.27, 5.777, 9.1], [6.04, 8.004, 10.943], [9.583, 8.614, 15.324], [8.104, 3.951, 9.011], [0.556, 2.949, 9.002], [3.469, 4.04, 6.76], [2.748, 6.202, 12.472], [7.447, 10.14, 6.787], [6.257, 9.002, 13.195], [6.296, 4.901, 13.994], [0.068, 9.68, 10.556], [5.477, 2.017, 13.471], [9.798, 8.084, 16.818], [3.98, 4.497, 8.265], [5.157, 0.792, 7.618], [1.93, 5.74, 9.986], [8.452, 8.569, 11.57], [5.506, 1.008, 10.701], [7.414, 4.981, 6.724], [9.368, 8.688, 10.166], [9.784, 7.212, 9.8], [1.491, 4.08, 16.916], [5.826, 3.574, 13.196], [3.009, 8.285, 18.246], [9.942, 0.888, 12.485], [0.686, 5.607, 17.877], [5.836, 0.71, 16.576], [5.813, 5.785, 17.813], [8.762, 4.676, 16.074], [5.979, 3.044, 17.892], [8.188, 8.694, 18.998], [1.26, 10.182, 22.607], [8.223, 6.164, 18.48], [1.258, 3.498, 21.082], [4.678, 2.824, 16.326], [4.758, 8.747, 21.088], [6.658, 7.599, 18.443], [3.008, 7.344, 20.602], [4.121, 9.325, 14.638], [8.26, 10.178, 22.612], [6.508, 9.866, 20.795], [1.258, 2.122, 22.554], [8.431, 3.354, 18.931], [3.57, 4.518, 16.515], [3.01, 0.833, 22.179], [9.742, 5.243, 14.424], [6.464, 1.217, 18.501], [1.259, 7.372, 22.557], [-0.492, 9.865, 20.792], [-0.489, 7.344, 20.601], [4.872, 8.489, 18.989], [-0.492, 4.615, 20.789], [4.758, 3.499, 21.082], [6.51, 0.831, 22.18], [1.256, 4.93, 22.608], [6.507, 7.346, 20.601], [8.398, 0.985, 17.689], [3.007, 2.094, 20.598], [6.509, 6.082, 22.181], [-0.489, 2.094, 20.596], [8.259, 3.498, 21.082], [1.19, 8.294, 19.002], [4.76, 4.927, 22.611], [0.854, 0.489, 18.841], [3.008, 6.082, 22.183], [6.51, 2.094, 20.597], [4.773, 6.21, 16.148], [-0.491, 6.081, 22.18], [8.259, 7.369, 22.555], [-0.423, 7.127, 18.462], [3.009, 4.616, 20.794], [0.116, 2.434, 16.638], [8.259, 8.748, 21.086], [1.37, 3.093, 18.892], [3.012, 9.868, 20.79], [8.259, 2.118, 22.55], [0.956, 4.641, 15.12], [1.26, 8.748, 21.085], [2.654, 1.217, 18.667], [-0.49, 0.833, 22.178], [6.121, 4.35, 15.594], [7.521, 4.544, 17.57], [4.242, 1.988, 14.546], [4.758, 10.176, 22.616], [4.852, 1.411, 12.104], [8.259, 4.928, 22.609], [2.846, 10.012, 17.376], [6.078, 9.676, 15.204], [4.628, 0.876, 19.002], [-0.465, 1.89, 18.503], [4.76, 2.116, 22.549], [6.509, 4.616, 20.792], [4.756, 7.367, 22.557], [9.734, 7.285, 14.401], [8.941, 1.261, 15.319], [2.338, 10.667, 15.16], [8.642, 5.844, 11.173], [2.873, 2.126, 16.866], [6.757, 10.515, 10.998], [0.223, 5.505, 12.283], [3.864, 8.057, 12.692], [7.741, 5.429, 13.514], [1.81, 9.883, 12.685]]}, "run_times": ["melt and quench of 2 cells with the learned potential PET-MAD, 64 runs (154 atoms): 1,943 to 4,357 s each on 4 vCPUs (AMD EPYC, Intel Xeon).", "r²SCAN relaxation, 128 runs (154 atoms): 103 to 865 s each on 16 vCPUs (AMD EPYC, Intel Xeon).", "HSE06 single point, 4 runs (154 atoms): 361 to 417 s each on 16 vCPUs (AMD EPYC)."]}